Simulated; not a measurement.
{"formula": "RbPbNbS4", "space_group": "P2_1/m", "property": "refractive index and optical absorption", "method": {"name": "r²SCAN+rVV10 by independent particles, moved to HSE06's gap, without excitons, local fields, phonons or spin–orbit coupling", "program": "dft", "known_error": "In our tests on 54 crystals with direct gaps over 1.2 eV, it missed the refractive index measured below the gap by 3% on average, while Abbe numbers were about a quarter too high, and absorption near the edge was often only half the measured."}, "notes": ["If p, d or f levels of Pb form a band edge, spin–orbit coupling mixes them, which can brighten a weak or forbidden transition, though not one that parity forbids, and can shrink the spread between polarisations.", "The onsets share the error of HSE06's gap. In our tests on 56 compounds of Tl, Pb or Bi, HSE06 without spin–orbit coupling missed the measured gap by 0.5 eV on average, and was usually too wide.", "Coordinates of k are in the reciprocal axes of the conventional cell.", "The remaining notes are on the crystal's structure and ground state.", "The gap in r²SCAN+rVV10 is typically 20 to 30% too narrow, by our tests.", "With spin–orbit coupling a gap in r²SCAN+rVV10 is usually too narrow, so it needn't be nearer the real one than the gap without."], "caution": "Some of these results are doubtful; see the notes after them.", "values": {"refractive_index_at_long_wavelengths": 2.42, "electronic_permittivity": 5.84, "refractive_index_at_589_nm": 2.61, "refractive_index_at_589_nm_by_polarisation": {"nearly perpendicular to the ab plane": 2.49, "along b": 2.57, "at 3° from a": 2.75}, "birefringence_at_long_wavelengths": 0.183, "birefringence_at_589_nm": 0.259, "abbe_number": 9.0, "onset_of_direct_absorption_at_1_per_μm_eV": 3.12, "onset_above_band_gap_eV": 0.18, "onset_of_direct_absorption_at_10_per_μm_eV": 3.26, "direct_absorption_at_589_nm_per_μm": 0, "efficiency_of_an_ideal_solar_cell_0.5_μm_thick_by_direct_absorption_percent": 3.0}, "structure": {"cell": {"a": 6.954, "b": 6.946, "c": 8.856, "beta": 107.42}, "sites": [["Rb", "2e", 0.2289, 0.25, 0.4363], ["Pb", "2e", 0.2588, 0.25, 0.9449], ["Nb", "2e", 0.7134, 0.25, 0.8177], ["S", "2e", 0.9086, 0.25, 0.6522], ["S", "2e", 0.9162, 0.25, 0.0719], ["S", "4f", 0.4999, 0.0064, 0.2225]], "relaxed_in": "r²SCAN+rVV10", "starting_structure": "a calculated one from the Alexandria database"}, "ground_state": {"method": "r²SCAN+rVV10", "program": "dft", "energy_above_hull_meV_per_atom": 24, "magnetic_order": "none"}, "notes_on_the_results": {"notes": ["Every transition is moved up by 0.55 eV, which makes the least direct gap 3.11 eV, as in HSE06. The band gap in HSE06 is 2.94 eV, and without phonons nothing is absorbed between the two.", "The transition across r²SCAN+rVV10's least direct gap, at a point near k = (0.53, 0.26, −0.14), is weak: its Kane energy 2|p|²/m is 0.13 eV, as a mean over polarisations. The first transition at that point whose mean Kane energy is 1 eV or more lies 1.07 eV higher.", "Some polarisation reaches 1 per μm at 3.11 eV, and at 3.29 eV all of them do, a spread of 0.18 eV. The first polarisation lies at 22° from a and the last at 31° from c, 82° apart.", "Up to 10 eV, the mean ε₂, smoothed by 0.1 eV, has a peak of 10 at 6.2 eV.", "Sunlight (AM1.5G) offers 2.2 mA/cm² above the band gap of 2.94 eV, of which a film 500 nm thick on a mirror, with no reflection at its front, absorbs 1.3 by direct transitions. With only the radiative loss of a perfect absorber with that gap, a film's efficiency would be 3.0%.", "Spin–orbit coupling, which is left out, narrows the least direct gap by 0.20 eV, and may move the onsets by as much."]}, "run_times": {"this_property": ["HSE06 single point with band energies (14 atoms, 24 k-points, bands at 7 k-points): 30 s on 16 vCPUs (Intel Xeon).", "r²SCAN+rVV10 single point with independent-particle optics (14 atoms, 48 k-points, 142 bands, k·p interpolation between the k-points): 1.9 min on 4 vCPUs (Intel Xeon).", "r²SCAN+rVV10 single point with independent-particle optics (14 atoms, 48 k-points, 1 k-point for the optics, 41 empty bands): 51 s on 4 vCPUs (Intel Xeon).", "Together these used 19 vCPU-minutes."]}}